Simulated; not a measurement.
{"formula": "Ba2MgO3", "space_group": "C2/c", "property": "effective masses", "method": {"name": "r²SCAN without spin–orbit coupling or phonons, as the bare bands' conductivity masses, averaged over each edge's carriers at 300 K", "program": "The DFT code and BoltzTraP2 26.3.1"}, "notes": ["A carrier's mass is the harmonic mean over directions.", "The distance to the next band is the least at one k-point, among the states within 0.1 eV of the edge.", "Coordinates of k are in the reciprocal axes of the conventional cell.", "The remaining notes are on the crystal's structure and ground state.", "The gap in r²SCAN is typically 20 to 30% too narrow, by our tests."], "caution": "Some of these results are doubtful; see the notes after them.", "structure": {"cell": {"a": 5.905, "b": 11.414, "c": 12.616, "beta": 92.99}, "sites": [["Ba", "8f", 0.2357, 0.2054, 0.3496], ["Ba", "8f", 0.2417, 0.1065, 0.9247], ["Mg", "8f", 0.2342, 0.4992, 0.8342], ["O", "4e", 0, 0.002, 0.25], ["O", "4e", 0, 0.4129, 0.25], ["O", "8f", 0.1758, 0.3319, 0.8677], ["O", "8f", 0.2214, 0.0974, 0.5368]], "relaxed_in": "r²SCAN", "starting_structure": "a calculated one from the Materials Project"}, "values": {"electron_mass_mₑ": 1.4, "electron_masses_by_direction_mₑ": {"normal to the bc plane": 0.94, "along b": 1.1, "along c": 6.3}, "electron_density_of_states_mass_mₑ": 2.5, "effective_density_of_conduction_states_at_300_K_per_cm3": 1e+20, "conduction_bottom_at": "near k = (0, 0.86, 0)", "distance_to_the_next_conduction_band_eV": 0.0, "hole_mass_mₑ": 3.6, "hole_masses_by_direction_mₑ": {"normal to the ab plane": 2.1, "along b": 5.2, "along a": 6.2}, "hole_density_of_states_mass_mₑ": 5.6, "effective_density_of_valence_states_at_300_K_per_cm3": 3.3e+20, "valence_top_at": "near k = (0, 0.86, 0)", "distance_to_the_next_valence_band_eV": 0.0}, "ground_state": {"method": "r²SCAN", "program": "dft", "energy_above_hull_meV_per_atom": 31, "magnetic_order": "none"}, "notes_on_the_results": {"on_the_method": {"known_error": "We have no test on bands as narrow as its holes', whose masses depend strongly on the functional, and whose real carriers often hop as small polarons, while in our tests the electrons' masses of 12 semiconductors were 8% off HSE06's."}}, "run_times": {"this_property": ["r²SCAN single point with band energies, 6 runs (24 atoms, 24 k-points): from 10 s (bands at 40 k-points) to 39 s (bands at 320 k-points) on 16 vCPUs (AMD EPYC), summing to 2.8 min.", "r²SCAN single point with band energies (24 atoms, 24 k-points, bands at 2 k-points): 20 s on 4 vCPUs (Intel Xeon).", "BoltzTraP2, band interpolation and Boltzmann transport (24 atoms, 18 bands, 590 irreducible k-points): 35 s on 4 vCPUs (AMD EPYC).", "Together these used 48 vCPU-minutes."]}}